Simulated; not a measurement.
{"formula": "CsErZnTe3", "space_group": "Cmcm", "property": "relaxed structure and ground state", "method": {"name": "MS2", "program": "VASP 6.6.1", "in_general": "The crystal is relaxed with density functional theory in VASP, a plane-wave PAW code, using MS2, a meta-GGA functional, with spin. DFT starts from a learned potential's guess (PET-MAD or PET-OMat) where that lies near the starting structure, and from the starting structure too where the guess goes far. A few collinear magnetic orders are tried wherever a moment survives, and the relaxation keeps the starting symmetry unless such an order lowers it. All this is at 0 K, for perfectly ordered crystals, without zero-point energy, spin–orbit coupling, a Hubbard U or long-range dispersion forces. VASP gives the energies, forces and stresses, and our own optimiser moves the atoms and the cell, with the stress corrected for the finite cutoff. In our tests, runs on one structure settled in states up to 0.17 eV per atom apart, and volumes were up to 8% too small.", "caveats": ["Holding 4f in the core can leave false steps in formation energy against La and Lu, which keep it in the valence. We haven't measured them in MS2. A frozen 4f shell overstates the lanthanides' contraction. In our r²SCAN tests against measured cells, insulators' volumes were typically 2% too large with Pr or Nd and 1 to 2% too small with Dy to Tm, against 0.5% too large with Y, La or Lu.", "Spin–orbit coupling, which is left out, may narrow this gap. In our tests on 257 tellurides, pooled over methods from PBE and r²SCAN to hybrids and G₀W₀, it took 0.2 eV off the gap in the median, and up to 0.6.", "Our PAW files hold the 4f electrons of Er in the core, as those of a trivalent ion, so its 4f moments and levels are left out unless a method treats that shell by name."]}, "notes": ["Er is calculated as trivalent, with its 4f electrons held in the core, so their moment and levels are left out.", "Holding 4f in the core can leave false steps in formation energy against La and Lu, which keep it in the valence. We haven't measured them in MS2. A frozen 4f shell overstates the lanthanides' contraction. In our r²SCAN tests against measured cells, insulators' volumes were typically 2% too large with Pr or Nd and 1 to 2% too small with Dy to Tm, against 0.5% too large with Y, La or Lu."], "structure": {"cell": {"a": 4.353, "b": 17.127, "c": 11.507}, "sites": [["Cs", "4c", 0, 0.2529, 0.25], ["Er", "4a", 0, 0, 0], ["Zn", "4c", 0, 0.536, 0.25], ["Te", "4c", 0, 0.9408, 0.25], ["Te", "8f", 0, 0.382, 0.5576]], "relaxed_in": "MS2", "starting_structure": "a measured one from the Crystallography Open Database", "before_relaxation": {"space_group": "Cmcm", "cell": {"a": 4.36, "b": 16.706, "c": 11.534}, "sites": [["Cs", "4c", 0, 0.2552, 0.25], ["Er", "4a", 0, 0, 0], ["Zn", "4c", 0, 0.5398, 0.25], ["Te", "4c", 0, 0.9412, 0.25], ["Te", "8f", 0, 0.3779, 0.5552]]}}, "values": {"volume_Å3_per_atom": 35.74, "density_g_per_cm3": 5.79, "formation_energy_eV_per_atom": -1.12, "band_gap_eV": 1.47, "least_direct_gap_eV": 1.47, "magnetic_order_without_4f_moments": "none"}, "measured": ["Measured at 153 K: a = 4.360 Å, b = 16.706 Å and c = 11.534 Å (Yao et al., Inorganic Chemistry, 2004; COD 4312036). The relaxed volume is 2.1% larger. In the measured cell, the relaxed fractional coordinates put every atom within 0.08 Å of its measured place."], "notes_on_the_results": {"notes": ["Relaxed CsErZnTe₃: space group Cmcm, 12 atoms in the primitive cell, 35.74 Å³ per atom, 5.79 g/cm³", "Neighbours: Cs has 8 Te (4 at 3.87, 2 at 3.88 and 2 at 4.17 Å). Er has 6 Te (4 at 3.04 and 2 at 3.05 Å) [ErTe₆ octahedron]. Zn has 4 Te (2 at 2.62 and 2 at 2.72 Å) [ZnTe₄ tetrahedron, angles 106 to 115°]. Te1 has 2 Zn at 2.72 Å (106° apart), 2 Er at 3.05 Å and 2 Cs at 3.88 Å. Te2 has 1 Zn at 2.62 Å, 2 Er at 3.04 Å and 3 Cs (2 at 3.87 and 1 at 4.17 Å). The shortest Er–Zn distance is 3.66 Å.", "Formation energy: −1.120 eV per atom, from bcc Cs (space group Im-3m), hcp Er (space group P6_3/mmc), hcp Zn (space group P6_3/mmc) and trigonal Te (space group P3_121).", "Magnetism: no moments survive from a start with parallel spins. Er's 4f moment is left out, since its 4f electrons are held in the core.", "Band gap (MS2): 1.47 eV, direct, at Γ. Spin–orbit coupling, which is left out, may narrow this gap. In our tests on 257 tellurides, pooled over methods from PBE and r²SCAN to hybrids and G₀W₀, it took 0.2 eV off the gap in the median, and up to 0.6."]}, "run_times": {"this_calculation": ["VASP, MS2 single point (12 atoms, 20 k-points, spin-polarised, light settings): 5.8 min on 4 vCPUs (Intel Xeon).", "The learned potential PET-OMat, finite-difference Hessian to precondition DFT's relaxation, 2 runs (12 atoms): 10 s each on 4 vCPUs.", "VASP, MS2 relaxation, 2 runs (12 atoms, 3 steps): 6.3 min (20 k-points) and 14 min (81 k-points) on 16 vCPUs.", "VASP, MS2 single point with band energies (12 atoms, 24 k-points, bands at 52 k-points): 5.9 min on 16 vCPUs (Intel Xeon).", "Together these used 7.3 vCPU-hours."]}}